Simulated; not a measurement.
{"formula": "CuAuGa2O4", "space_group": "P-6m2", "property": "point defect", "of": {"defect": "Si on Ga's site"}, "method": {"name": "HSE06 supercell at one k-point, with the atoms held where r²SCAN left them after a search in PBEsol, and corrected for its size", "program": "VASP 6.6.1, with our DFT code for the band gap and the permittivities, and pydefect 0.10.1 for the correction"}, "notes": ["Charges from +1 to −1 were calculated, in a supercell of 96 atoms whose images lie 10.3 Å apart. There, at one mean-value k-point, away from Γ, VASP relaxed nine defect structures with PBEsol, and then, with r²SCAN, the best at each charge that the defect held. A relaxation stops, often at its first step in the second functional, once it is predicted to gain under 4 meV more in the first or 8 meV in the second, and that gain is counted. One that runs out of steps may have up to 50 meV left. The size correction (after Kumagai and Oba) uses a static permittivity of 8.1 to 12.3 by axis.", "Only the nearest neighbours are listed, so longer bonds may be left out.", "A shallow level's depth isn't the hybrid's own, since the model takes its mass and permittivity from the study in r²SCAN.", "The remaining notes are on the crystal's structure and ground state.", "r²SCAN binds monovalent Cu in oxides too weakly against divalent Cu and the metal, by about 0.1 eV for each Cu atom in our test against measurement. So it makes Cu₂O unstable against CuO and Cu, though the real one is stable.", "r²SCAN puts Cu's and Ag's filled d levels too high, so such a compound's gap is typically 0.8 to 1.5 eV too narrow, and can close."], "caution": "Some of these results are doubtful; see the notes after them.", "structure": {"cell": {"a": 2.986, "c": 11.879}, "sites": [["Cu", "1a", 0, 0, 0], ["Au", "1d", "1/3", "2/3", 0.5], ["Ga", "2i", "2/3", "1/3", 0.2402], ["O", "2g", 0, 0, 0.1556], ["O", "2h", "1/3", "2/3", 0.3236]], "relaxed_in": "r²SCAN", "starting_structure": "a calculated one from the Open Quantum Materials Database"}, "values": {"host_band_gap_eV": 1.49, "stable_charges": [1, 0], "further_charges_may_be_stable": true, "transition_levels": [{"charges": "+1/0", "above_valence_band_eV": 1.44, "below_conduction_band_eV": 0.05, "kind": "shallow donor"}]}, "ground_state": {"method": "r²SCAN", "program": "our DFT code", "energy_above_hull_meV_per_atom": 77, "magnetic_order": "none"}, "notes_on_the_results": {"notes": ["VASP then ran HSE06 on two of the defect's structures and on the perfect cell, with the atoms held. Those are the states that were stable in r²SCAN or might become so, and the hybrid hasn't tested any other charge. The valence-band top is the perfect cell's highest level, moved by r²SCAN's step from its k-point to the true top, and the gap of 1.5 eV is HSE06's by our DFT code. These values leave out spin–orbit coupling, which narrows the ground state's gap by 0.09 eV.", "As the Fermi level rises through the gap, the defect's charge goes from +1 to 0. (+1/0) is shallow: no deeper state of its electron was found, and a hydrogen-like model with a calculated band mass of 0.46 free-electron masses binds it by roughly 0.054 eV. No negative state was found to be stable in the gap.", "Counting from the valence-band top, the study from r²SCAN's energies, in the same gap, has (+1/0) shallow, about 0.054 eV from the conduction-band bottom by a hydrogen-like model.", "At a charge of +1, it has 6 O at 1.82 Å, where Ga had 6 O at 1.99 Å.", "In HSE06 some of the charge is in a band at a charge of 0, so that state is left out.", "At a charge of −1 the extra electrons spread widely from each of the search's usual starting structures that settled in PBEsol, whose conduction band lies too low. So three distorted starting structures were relaxed again at a k-point where that band lies 0.86 eV higher. None gave a settled structure with those electrons localised in the gap. A DX centre isn't ruled out.", "These further numbers aren't settled. A state at a charge of 0 isn't counted, since some of the charge is in a band. If it is counted, then by HSE06's own states, at +1 and 0, (+1/0) lies 0.19 eV inside the conduction band. The energy of so spread an electron depends on the cell. At its one k-point, the perfect crystal's lowest empty level lies 0.56 eV above the conduction-band bottom, and the electron gains up to 0.12 eV by exchange with itself."], "on_the_method": {"known_error": "Twenty donors' levels were 0.13 eV from measured ones on average, but the eight deeper than 0.1 eV were 0.3 off and the worst 1.2."}}, "run_times": {"this_property": ["Our DFT code, r²SCAN single point (8 atoms, 128 k-points): 10 s on 4 vCPUs (Intel Xeon).", "Our DFT code, HSE06 single point with band energies (8 atoms, 243 k-points, bands at 2 k-points): 48 s on 16 vCPUs (Intel Xeon).", "Our DFT code, r²SCAN single point with band energies (8 atoms, 300 k-points, bands at 4 k-points): 9 s on 4 vCPUs (Intel Xeon).", "Our DFT code, r²SCAN DFPT Γ-point phonons, permittivity and Born charges with their ground state (8 atoms, 243 k-points, further k-points of its own for the field's response): 52 s on 16 vCPUs (Intel Xeon).", "pydefect, finite-size charge corrections, 9 runs: 2 to 3 s each on 4 vCPUs (Intel Xeon), summing to 23 s.", "Its runs, timed or not, include those on the perfect crystal, and the semilocal search for the defect's structures."]}}